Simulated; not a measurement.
{"material": "amorphous Zr₂Al₂O₇", "defect": "Zr in place of Al", "method": "These results are calculated by density functional theory, in the hybrid HSE06 unless a key names another functional. The film is modelled by 6 periodic cells, with no surface, which were chosen from 8 for a low energy and a wide gap. First the learned potential PET-MAD-S 1.6 quenched them from the melt at about 60 K/ps, with springs to keep hot anions from pairing. r²SCAN then aged each by keeping whichever of over 100 local disturbances lowered it, and r²SCAN+rVV10 relaxed it to zero stress. Plain r²SCAN then relaxed its atoms once more. Each site is a random Al atom of a cell. The film only relaxes about the defect, and isn't melted or annealed with it, so an impurity that was there during growth may be bonded otherwise. Our plane-wave PAW DFT code relaxed each charge at fixed volume and spin, first in r²SCAN (500 eV) from distorted starts and from the neighbouring charges' structures, and then in HSE06 (450 eV) from the best of those, at Γ. Spin–orbit coupling and zero-point motion are left out. Charged cells have Kumagai and Oba's correction, and vertical levels that of Gake et al., both in our own code, with the film's dielectric constants from perturbation theory in r²SCAN, at Γ in one to three of its cells.", "known_error": "In our tests, mostly on vacancies, H and main-group guests in oxides and nitrides, a site's thermodynamic level in HSE06 moved by 0.05 eV in VASP at the same structures (root mean square), by 0.2 in a cell four times as large, and by 0.2 with 60% more starts, which moved a mean of six sites by 0.1. Most hardly moved, and a few by 1 eV or more. Those starts moved HSE06's vertical levels by 0.4 eV, and formation energies in both HSE06 and r²SCAN by 0.2, apart from two sites in Si₃N₄. Where we compared them, HSE06's gaps of such cells lay from about 1.5 eV under measured ones (SiO₂ and AlN) to about 1 over (Nb₂O₅), so whether a level near an edge is in a real film's gap isn't settled.", "check_against_measurements": "In HSE06, eleven vertical levels in amorphous oxides were 0.9 eV from measured absorption, photoemission and detrapping energies (root mean square), which misses our bar of 0.6, though an absorption also has the attraction that these leave out. The error in a change was 1.2 eV, against 2.1 for predicting none. HSE06's thermodynamic levels in two silicate glasses failed against redox potentials in melts: under 80% of pairs were in order, and changes were worse than predicting none. A melt compensates each charge and these cells don't, and the errors follow the defect's charge, by about 1 eV for each unit.", "definitions": "A level is the Fermi level at which two relaxed charges are equal in energy, whatever barrier lies between them. A vertical level keeps the atoms of its first charge, and has no attraction between electron and hole. Each method's edges are its own highest filled and lowest empty levels of the same cell with nothing added. They can be tail states, and they and the film's own traps can lie on the miscoordinated atoms that a fast quench leaves. U is the level at which a charge gains an electron less that at which it loses one. It is given only at sites where every carrier is on or beside the defect, and the spin on the Zr changes in both steps with no bond between anions made or broken, so its mean needn't be the difference of the mean levels. A carrier counts as spread if under about half of it lies in a sphere of 15 atoms' volume. So small a cell can't hold a shallow, hydrogen-like state. A state with no unpaired electron is spin-restricted. Each method has its own state of each charge, which is the lowest that it found, except that one with a spread carrier has to be 0.7 eV lower to count, and one with a carrier trapped elsewhere 0.5 eV. Charges that weren't tried can be lower, as the film itself can trap further carriers. A bond is any contact within 0.45 Å of the covalent radii's sum that no third atom bridges at over 80°. Formation energies have the Fermi level at the method's own valence edge, and exchange atoms with ω-Zr and fcc Al. They leave out what the glass itself gained, where undoing the defect shows a gain. If the Zr held all the change, its formal valence would be the charge plus 3.", "charges_tried": ["+1", "0", "−1"], "sites": 6, "levels": [{"charges": "+1/0", "above_valence_edge_in_hse06_ev": {"mean": 4.45, "standard_deviation": 0.15, "sites": 6}, "below_conduction_edge_in_hse06_ev": {"mean": 0.82, "standard_deviation": 0.23, "sites": 6}, "above_valence_edge_by_site_in_hse06_ev": [4.52, 4.52, 4.27, 4.68, 4.36, 4.37], "above_valence_edge_where_all_carriers_are_on_or_beside_the_defect_in_hse06_ev": {"mean": 4.44, "standard_deviation": 0.16, "sites": 5}, "above_valence_edge_in_r2scan_ev": {"mean": 3.59, "standard_deviation": 0.14, "sites": 6}, "notes_on_hse06": ["At 1 of the 6 sites a carrier lies mainly on the film's atoms beyond the defect's first neighbours at charge 0, in a trap that the film has anyway or that the defect made."]}, {"charges": "0/−1", "above_valence_edge_in_hse06_ev": {"mean": 4.31, "standard_deviation": 0.21, "sites": 6}, "below_conduction_edge_in_hse06_ev": {"mean": 0.96, "standard_deviation": 0.35, "sites": 6}, "above_valence_edge_by_site_in_hse06_ev": [4.53, 4.07, 4.38, 4.11, 4.54, 4.22], "above_valence_edge_where_all_carriers_are_on_or_beside_the_defect_in_hse06_ev": {"mean": 4.38, "standard_deviation": 0.16, "sites": 3}, "above_valence_edge_in_r2scan_ev": {"mean": 3.52, "standard_deviation": 0.22, "sites": 6}, "notes_on_hse06": ["At 2 of the 6 sites a carrier lies mainly on the film's atoms beyond the defect's first neighbours at charge −1, in a trap that the film has anyway or that the defect made.", "At 1 of the 6 sites a carrier lies mainly on the film's atoms beyond the defect's first neighbours at charge 0, in a trap that the film has anyway or that the defect made."]}, {"charges": "+1/−1", "above_valence_edge_in_hse06_ev": {"mean": 4.38, "standard_deviation": 0.09, "sites": 6}, "below_conduction_edge_in_hse06_ev": {"mean": 0.89, "standard_deviation": 0.25, "sites": 6}, "above_valence_edge_by_site_in_hse06_ev": [4.52, 4.3, 4.32, 4.39, 4.45, 4.3], "above_valence_edge_where_all_carriers_are_on_or_beside_the_defect_in_hse06_ev": {"mean": 4.4, "standard_deviation": 0.11, "sites": 4}, "above_valence_edge_in_r2scan_ev": {"mean": 3.56, "standard_deviation": 0.09, "sites": 6}, "notes_on_hse06": ["At 2 of the 6 sites a carrier lies mainly on the film's atoms beyond the defect's first neighbours at charge −1, in a trap that the film has anyway or that the defect made."]}], "vertical_levels": [{"from_charge": "0", "to_charge": "+1", "above_valence_edge_in_hse06_ev": {"mean": 2.85, "standard_deviation": 0.21, "sites": 4}, "below_conduction_edge_in_hse06_ev": {"mean": 2.38, "standard_deviation": 0.36, "sites": 4}, "above_valence_edge_by_site_in_hse06_ev": [null, 3.04, 2.8, null, 2.98, 2.57], "notes_on_hse06": ["At 2 of the 6 sites there is no value, as a carrier lay away from the defect, the orbital nearest the gap wasn't the defect's, the changed state wasn't found on it, or a calculation failed. The mean leaves such sites out."]}, {"from_charge": "−1", "to_charge": "0", "above_valence_edge_in_hse06_ev": {"mean": 3.2, "standard_deviation": 0.25, "sites": 2}, "below_conduction_edge_in_hse06_ev": {"mean": 1.82, "standard_deviation": 0.31, "sites": 2}, "above_valence_edge_by_site_in_hse06_ev": [null, null, 3.03, null, 3.38, null], "notes_on_hse06": ["At 4 of the 6 sites there is no value, as a carrier lay away from the defect, the orbital nearest the gap wasn't the defect's, the changed state wasn't found on it, or a calculation failed. The mean leaves such sites out."]}], "u_by_charge_in_hse06_ev": {"0": {"mean": 0.05, "standard_deviation": 0.18, "sites": 3}}, "states_in_hse06": [{"charge": "+1", "sites_where_it_is_the_lowest_of_the_charges_tried_somewhere_in_the_gap": 6, "sites_by_unpaired_electrons": {"0": 6}, "bonds_of_the_added_Zr": {"O": {"mean_number": 5.8, "mean_length_angstrom": 2.12}}, "formation_energy_in_r2scan_ev": {"mean": -2.75, "standard_deviation": 0.4, "sites": 6}}, {"charge": "0", "sites_by_where_its_carriers_lie": {"on or beside the defect": 5, "some trapped elsewhere in the film": 1}, "sites_where_it_is_the_lowest_of_the_charges_tried_somewhere_in_the_gap": 3, "sites_by_unpaired_electrons": {"1": 6}, "sites_by_element_with_most_spin": {"Zr": 6}, "the_guests_spin_and_bonds_are_of": "the 5 of these sites with no carrier elsewhere", "spin_on_the_added_Zr_where_the_state_has_unpaired_electrons": {"mean": 0.33, "standard_deviation": 0.11, "sites": 5}, "bonds_of_the_added_Zr": {"O": {"mean_number": 5.4, "mean_length_angstrom": 2.12}}, "formation_energy_in_r2scan_ev": {"mean": 0.85, "standard_deviation": 0.34, "sites": 6}}, {"charge": "−1", "sites_by_where_its_carriers_lie": {"on or beside the defect": 4, "some trapped elsewhere in the film": 2}, "sites_where_it_is_the_lowest_of_the_charges_tried_somewhere_in_the_gap": 6, "sites_by_unpaired_electrons": {"0": 6}, "the_guests_spin_and_bonds_are_of": "the 4 of these sites with no carrier elsewhere", "bonds_of_the_added_Zr": {"O": {"mean_number": 5.2, "mean_length_angstrom": 2.13}}, "formation_energy_in_r2scan_ev": {"mean": 4.37, "standard_deviation": 0.53, "sites": 6}}], "film": {"cells": 6, "atoms_in_a_cell": {"Al": 20, "O": 70, "Zr": 20}, "atoms_of_all_its_cells_by_number_of_bonds_in_r2scan": {"Al": {"4": 47, "5": 56, "6": 17}, "O": {"2": 7, "3": 295, "4": 111, "5": 7}, "Zr": {"5": 6, "6": 38, "7": 58, "8": 18}}, "density_in_r2scan_rvv10_g_per_cm3": 4.6, "static_dielectric_constant_in_r2scan": 15.85, "electronic_dielectric_constant_in_r2scan": 3.96, "gap_in_hse06_ev": 5.27, "gap_in_r2scan_ev": 4.08, "cells_found_to_trap_one_hole_stably_with_nothing_added_in_hse06": "6 of 6", "level_of_that_hole_above_valence_edge_in_hse06_ev": {"mean": 0.92, "standard_deviation": 0.11, "sites": 6}, "cells_found_to_trap_one_electron_stably_with_nothing_added_in_hse06": "6 of 6", "level_of_that_electron_above_valence_edge_in_hse06_ev": {"mean": 4.69, "standard_deviation": 0.18, "sites": 6}}, "run_times": ["a batch of r²SCAN relaxations in our DFT code, 77 runs (110 atoms): 10 to 308 s each on 16 vCPUs (AMD EPYC, Intel Xeon).", "a batch of HSE06 relaxations in our DFT code, 32 runs (110 atoms): 32 to 591 s each on 16 vCPUs (AMD EPYC, Intel Xeon).", "a batch of HSE06 single points in our DFT code, 4 runs (110 atoms): 28 to 110 s each on 16 vCPUs (AMD EPYC, Intel Xeon)."]}